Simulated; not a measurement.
{"formula": "Cs2NaTl3I6", "space_group": "C2/m", "property": "electric field gradients and quadrupole couplings", "method": {"name": "r²SCAN+rVV10", "program": "dft", "known_error": "In our tests on 74 crystals, 83 quadrupole couplings of various elements lay typically 10% from the measured ones, and within 25% four times in five, though small ones can be far off."}, "notes": ["The gradients are for atoms at rest. Vzz is the tensor's principal value of largest size. A coupling is the size of eQVzz/h, for the isotope's tabulated quadrupole moment Q (Stone, IAEA, INDC(NDS)-0833, 2021). A site's number counts its element's sites in the structure's order.", "Spin–orbit coupling is left out, which can move the gradients at and beside Tl and I. In our tests it moved some heavy elements' by next to nothing, and Bi's in Bi₂Se₃ by over half.", "We haven't compared a gradient at Tl1 and Tl2 with measurement, so the known error doesn't cover it.", "The remaining notes are on the crystal's structure and ground state.", "Without spin–orbit coupling, the gap in r²SCAN+rVV10 of a halide of Tl or Pb is typically about 10% too narrow.", "With spin–orbit coupling a gap in r²SCAN+rVV10 is usually too narrow, so it needn't be nearer the real one than the gap without."], "caution": "Some of these results are doubtful; see the notes after them.", "structure": {"cell": {"a": 8.857, "b": 15.074, "c": 8.598, "beta": 109.7}, "sites": [["Cs", "4g", 0, 0.3374, 0], ["Na", "2a", 0, 0, 0], ["Tl", "2d", 0, 0.5, 0.5], ["Tl", "4h", 0, 0.1748, 0.5], ["I", "4i", 0.2107, 0, 0.7295], ["I", "8j", 0.2305, 0.1492, 0.2507]], "relaxed_in": "r²SCAN+rVV10", "starting_structure": "a calculated one from the Alexandria database"}, "values": {"sites": {"Cs": {"Vzz_1e21_V_per_m2": -1.0, "asymmetry": 0.39, "isotope": "133Cs", "quadrupole_coupling_size_MHz": 0.083, "highest_NQR_line_MHz": 0.018}, "Na": {"Vzz_1e21_V_per_m2": 0.27, "asymmetry": 0.76, "isotope": "23Na", "quadrupole_coupling_size_MHz": 0.672, "highest_NQR_line_MHz": 0.367}, "Tl1": {"Vzz_1e21_V_per_m2": 10.2, "asymmetry": 0.55}, "Tl2": {"Vzz_1e21_V_per_m2": 4.71, "asymmetry": 0.86}, "I1": {"Vzz_1e21_V_per_m2": -4.14, "asymmetry": 0.38, "Vzz_axis": "at 51° to its shortest bond (to Tl)", "isotope": "127I", "quadrupole_coupling_size_MHz": 68.8, "highest_NQR_line_MHz": 20.1}, "I2": {"Vzz_1e21_V_per_m2": -4.19, "asymmetry": 0.62, "Vzz_axis": "at 70° to its shortest bond (to Na)", "isotope": "127I", "quadrupole_coupling_size_MHz": 69.8, "highest_NQR_line_MHz": 19.7}}}, "ground_state": {"method": "r²SCAN+rVV10", "program": "dft", "energy_above_hull_meV_per_atom": 53, "magnetic_order": "none"}, "notes_on_the_results": {"notes": ["By Löwdin's projections, I1's p orbital along the axis of Vzz holds 1.78 electrons, and the two across it 1.79 each on average; I2's p orbital along the axis of Vzz holds 1.79 electrons, and the two across it 1.78 each on average. These counts move charge from anions to cations, so they compare only between sites with like neighbours, and to about 0.03 electron. In our tests an imbalance of under 0.2 electron followed the gradient poorly.", "Where the asymmetry is near 1, Vzz's sign and axis say little."]}, "run_times": {"this_property": ["r²SCAN+rVV10 single point with electric field gradients (12 atoms, 80 k-points): 20 s on 16 vCPUs (Intel Xeon).", "r²SCAN+rVV10 single point (12 atoms, 80 k-points): 19 s on 16 vCPUs (Intel Xeon).", "Together these used 10 vCPU-minutes."]}}